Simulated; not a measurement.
{"material": "amorphous SiO₂/largely crystalline HfO₂ with an oxide layer of 50% Mo and 50% P", "family": "dipole layers between amorphous silica and largely crystalline hafnia", "design": {"dopant": "Mo", "codopant": "P", "share": 50}, "added_cations_1e14_per_cm2": {"Mo": 3.63, "P": 3.63}, "method": "Learned potentials made this structure. NEP89 quenched the two films, and PET-MAD relaxed them, and then, with every mass set to 25 u, melted the middle of the stack at 5000 K, held it at 3200 K for 4.5 ps, cooled it to 1400 K in 9 ps and then to 100 K, and relaxed it. r²SCAN at 500 eV (PAW, Γ point, dipole correction) then relaxed it for up to 12 steps, towards 0.12 eV/Å. Atoms tagged 0 stayed where the potentials put them, and those tagged 2 moved as one body. The undoped stacks' and crystalline oxides' values were calculated beforehand in the DFT code, with the same PAW files. A threshold shift is the vacuum step of a blank, which is the same stack with a layer of HfO₂, less this stack's. In trials with P alone, no chain of bonds joined the silica to the hafnia in 3 of 16 cells. The shift of such a cell is that of two separate faces with the oxide between them, and not of a bonded gate stack.", "check_against_measurements": "This method missed its check: for six elements, differences between mean shifts were 0.32 V off, where 0.25 was allowed and predicting no change gives 0.44. That supports a large change's direction, and not its size. The other quantities are unchecked. No measured shift was compared for Mo. No measured shift was compared for P.", "limits": "There is no silicon channel, gate metal or fixed charge, and the layer was put at the interface by hand. The potentials have no explicit long-range electrostatics. PET-MAD's energies favour large dipoles more than r²SCAN's do, so it probably exaggerates differences between layers. The slab's free faces can set its gap. The melt's height is fixed by an assumed volume for each oxide, which the added thickness mostly repeats.", "note": "This is one small glass. Its step scatters from glass to glass by 0.6 to 1.2 V, depending on the layer, so only the mean of many is a prediction. A state's shares are as the DFT code divides it among the atoms, and another division would give other shares.", "zero_of_the_shifts": "The blank only adds HfO₂ to HfO₂, which should shift nothing, yet its vacuum step lies 0.26 ± 0.05 V from that of the stack with no layer, for an unknown cause. So the zero of these shifts is unsure by about that much, and those from the blank were mostly more negative than the measured ones.", "threshold_shift_of_all_cells_V": {"mean": -0.335, "standard_error": 0.084, "cells": 124, "mean_from_the_stack_with_no_layer": -0.061}, "r2SCAN": {"vacuum_step_hafnia_less_silica_eV": -2.196, "slab_gap_eV": 2.302, "highest_filled_state_shares": {"Si": 0.0, "O": 0.94, "Hf": 0.01, "P": 0.04, "Mo": 0.01}, "lowest_empty_state_shares": {"Si": 0.0, "O": 0.39, "Hf": 0.05, "P": 0.0, "Mo": 0.56}, "threshold_shift_V": 0.656, "largest_force_left_eV_per_angstrom": 0.083, "dopants": {"Mo": {"effective_coordination_number": 4.14, "oxygen_bond_angstrom": 1.794, "share_of_its_oxygens_on_Si": 0.0, "share_of_its_oxygens_on_Hf": 0.71}, "P": {"effective_coordination_number": 3.87, "oxygen_bond_angstrom": 1.532, "share_of_its_oxygens_on_Si": 0.2, "share_of_its_oxygens_on_Hf": 0.47}}, "Si_O_Si_bridges": 45, "oxygens_on_one_Si": 6, "O_O_bonds": 0}, "structure_from_the_learned_potentials": {"cell_angstrom": [10.5, 10.5, 31.0], "elements": "Si O Si O O O O Si Si Si O Si Si O O O O O Si O O O Si Si O O Si O O Si Si O Si O O O O O Si O O Si O O O O O Si Si O O O O Si Si O O O O O O Si Si O O O O Si O Si O O O Hf Hf O Hf Hf O Hf Hf O O O O O O O O O Hf Hf Hf O O O O O O O Hf Hf Hf Hf O O O O Hf O O O Hf O O Hf O O O O O Hf O O O O O Hf O O O O Hf O Hf Hf Hf Hf O O O O O Hf P O O O O O O Mo O O Mo P O O Mo O O P O P O O Mo O O O O O O O", "tags": "111110010000110110011101010101100001001110000101001011000001110010111011222111211211211111222111121211121212111112122212112122121112111112111221111111111111111111111111111111", "positions_angstrom": [[6.353, 6.868, 9.732], [9.755, 2.351, 10.858], [1.74, 4.318, 10.75], [3.391, 1.324, 12.276], [7.302, 0.359, 9.993], [4.228, 0.771, 6.111], [3.615, 0.023, 8.465], [10.033, 6.046, 10.122], [8.544, 1.323, 6.227], [1.654, 8.799, 6.731], [7.317, 7.693, 6.208], [6.32, 3.353, 6.263], [7.291, 5.48, 12.479], [7.32, 2.984, 10.054], [10.498, 6.438, 8.652], [6.102, 5.103, 13.458], [6.755, 6.006, 11.033], [3.289, 8.769, 6.562], [4.272, 9.977, 7.08], [6.54, 8.431, 10.009], [3.421, 3.662, 13.622], [8.213, 6.701, 13.071], [1.027, 1.058, 5.942], [5.896, 2.944, 9.329], [3.034, 5.487, 8.128], [4.967, 1.987, 10.248], [7.544, 6.204, 6.85], [9.359, 7.339, 10.82], [8.376, 9.32, 8.091], [4.937, 1.352, 11.77], [8.624, 3.526, 10.784], [3.107, 3.1, 7.237], [0.102, 6.146, 7.072], [7.594, 2.522, 5.678], [7.888, 10.376, 5.811], [1.573, 3.149, 11.867], [9.104, 5.886, 6.544], [1.35, 9.315, 8.273], [2.558, 2.501, 12.989], [9.832, 10.443, 9.9], [9.116, 4.749, 9.861], [2.081, 4.222, 7.772], [1.308, 1.248, 7.548], [0.946, 4.78, 6.765], [2.177, 1.953, 5.164], [3.216, 4.978, 10.756], [8.712, 1.345, 7.871], [6.758, 9.683, 10.978], [7.343, 9.203, 6.811], [6.665, 4.953, 6.27], [5.74, 2.211, 12.875], [1.139, 9.95, 5.684], [5.474, 10.314, 11.697], [4.012, 5.43, 9.421], [8.544, 0.18, 8.995], [5.803, 9.532, 7.203], [6.145, 2.661, 7.741], [0.892, 7.412, 6.422], [7.179, 6.339, 8.429], [8.258, 4.171, 12.228], [1.468, 3.751, 9.229], [0.149, 0.999, 10.794], [2.012, 0.276, 8.659], [4.918, 3.121, 5.426], [0.725, 5.531, 11.086], [10.025, 1.533, 5.582], [1.622, 0.911, 10.098], [8.859, 7.928, 12.247], [5.211, 4.387, 9.248], [3.613, 2.255, 5.937], [4.745, 6.844, 9.511], [7.883, 9.195, 12.04], [2.023, 9.657, 23.987], [9.029, 7.985, 25.118], [0.29, 5.549, 23.509], [9.085, 1.323, 21.196], [8.98, 2.58, 22.891], [7.27, 0.527, 20.717], [9.038, 4.559, 24.015], [9.507, 1.294, 17.885], [5.604, 7.996, 21.53], [7.28, 6.74, 25.245], [5.593, 1.698, 20.95], [3.842, 1.22, 18.63], [5.527, 1.593, 24.692], [9.214, 7.596, 16.405], [7.396, 9.074, 21.457], [2.433, 7.144, 19.66], [3.948, 9.151, 21.688], [7.973, 0.637, 18.908], [3.77, 0.258, 24.524], [7.271, 0.257, 24.536], [5.526, 7.994, 25.111], [4.469, 4.552, 16.088], [3.808, 3.66, 22.499], [0.08, 2.383, 19.39], [4.164, 7.006, 15.448], [3.781, 9.18, 25.828], [7.125, 6.373, 21.578], [9.03, 1.589, 24.708], [0.512, 0.674, 20.606], [5.258, 3.528, 14.309], [0.45, 6.332, 16.769], [3.79, 5.552, 23.508], [0.079, 6.162, 21.492], [2.028, 1.593, 24.69], [3.844, 6.499, 21.574], [2.018, 7.086, 23.311], [7.236, 5.652, 19.607], [3.797, 1.149, 22.726], [7.233, 1.156, 22.776], [8.771, 3.177, 17.592], [2.071, 2.646, 22.902], [5.54, 4.566, 24.004], [2.275, 9.852, 20.036], [0.268, 0.255, 24.535], [5.52, 7.086, 23.305], [3.779, 6.738, 25.248], [2.188, 4.623, 20.433], [0.275, 9.175, 25.836], [2.175, 1.789, 20.952], [3.841, 0.629, 20.669], [7.269, 9.178, 25.836], [1.26, 8.074, 17.175], [2.039, 4.563, 24.006], [0.28, 6.734, 25.254], [7.293, 3.639, 22.494], [7.294, 5.55, 23.507], [0.247, 3.607, 22.264], [6.57, 8.824, 17.64], [5.589, 7.495, 19.477], [5.528, 9.658, 23.976], [2.107, 9.582, 17.932], [0.209, 8.997, 21.264], [0.069, 4.332, 20.069], [9.14, 7.716, 21.302], [5.539, 2.658, 22.915], [2.025, 7.989, 25.116], [7.232, 8.738, 14.812], [0.333, 10.45, 18.592], [0.474, 1.076, 22.723], [9.032, 7.082, 23.31], [9.023, 9.653, 23.99], [2.203, 8.061, 21.356], [3.662, 5.88, 16.231], [0.205, 0.367, 12.301], [7.247, 5.552, 17.493], [8.583, 4.384, 20.135], [2.168, 0.335, 16.301], [8.533, 7.162, 19.536], [2.07, 9.187, 12.878], [8.117, 4.352, 16.484], [3.257, 3.866, 18.356], [0.253, 5.369, 18.41], [3.469, 5.486, 19.542], [5.412, 8.797, 18.632], [5.553, 9.885, 19.74], [10.123, 8.518, 13.108], [7.957, 8.825, 16.312], [8.685, 10.414, 16.441], [0.103, 1.706, 16.112], [0.716, 9.631, 13.134], [4.612, 2.086, 15.926], [1.137, 0.928, 15.347], [5.143, 4.988, 19.923], [2.127, 5.555, 16.029], [4.422, 2.656, 17.606], [7.155, 3.455, 15.344], [3.768, 6.202, 17.8], [0.439, 10.204, 14.623], [9.523, 5.098, 15.711], [4.088, 8.951, 17.956], [1.717, 1.81, 14.24], [5.988, 3.05, 18.135]]}, "structure_after_r2SCAN": {"cell_angstrom": [10.5, 10.5, 31.0], "elements": "Si O Si O O O O Si Si Si O Si Si O O O O O Si O O O Si Si O O Si O O Si Si O Si O O O O O Si O O Si O O O O O Si Si O O O O Si Si O O O O O O Si Si O O O O Si O Si O O O Hf Hf O Hf Hf O Hf Hf O O O O O O O O O Hf Hf Hf O O O O O O O Hf Hf Hf Hf O O O O Hf O O O Hf O O Hf O O O O O Hf O O O O O Hf O O O O Hf O Hf Hf Hf Hf O O O O O Hf P O O O O O O Mo O O Mo P O O Mo O O P O P O O Mo O O O O O O O", "tags": "111110010000110110011101010101100001001110000101001011000001110010111011222111211211211111222111121211121212111112122212112122121112111112111221111111111111111111111111111111", "positions_angstrom": [[6.367, 6.888, 9.727], [9.805, 2.389, 10.901], [1.8, 4.371, 10.746], [3.504, 1.406, 12.257], [7.313, 0.372, 9.998], [4.228, 0.771, 6.111], [3.615, 0.023, 8.465], [10.086, 6.089, 10.142], [8.544, 1.323, 6.227], [1.654, 8.799, 6.731], [7.317, 7.693, 6.208], [6.32, 3.353, 6.263], [7.33, 5.527, 12.468], [7.383, 3.021, 10.033], [10.498, 6.438, 8.652], [6.138, 5.159, 13.449], [6.785, 6.028, 11.026], [3.289, 8.769, 6.562], [4.272, 9.977, 7.08], [6.571, 8.442, 10.03], [3.598, 3.685, 13.693], [8.266, 6.734, 13.072], [1.027, 1.058, 5.942], [5.95, 2.98, 9.32], [3.034, 5.487, 8.128], [5.05, 2.013, 10.253], [7.544, 6.204, 6.85], [9.437, 7.393, 10.845], [8.376, 9.32, 8.091], [5.046, 1.385, 11.767], [8.665, 3.555, 10.807], [3.107, 3.1, 7.237], [0.102, 6.146, 7.072], [7.594, 2.522, 5.678], [7.888, 10.376, 5.811], [1.678, 3.246, 11.909], [9.104, 5.886, 6.544], [1.35, 9.315, 8.273], [2.706, 2.593, 12.976], [9.832, 10.467, 9.91], [9.164, 4.793, 9.918], [2.081, 4.222, 7.772], [1.308, 1.248, 7.548], [0.946, 4.78, 6.765], [2.177, 1.953, 5.164], [3.279, 5.007, 10.741], [8.712, 1.345, 7.871], [6.796, 9.693, 10.99], [7.343, 9.203, 6.811], [6.665, 4.953, 6.27], [5.883, 2.234, 12.866], [1.139, 9.95, 5.684], [5.528, 10.334, 11.728], [4.047, 5.454, 9.39], [8.544, 0.18, 8.995], [5.803, 9.532, 7.203], [6.145, 2.661, 7.741], [0.892, 7.412, 6.422], [7.179, 6.339, 8.429], [8.277, 4.197, 12.248], [1.489, 3.77, 9.247], [0.161, 1.016, 10.795], [2.012, 0.276, 8.659], [4.918, 3.121, 5.426], [0.798, 5.591, 11.086], [10.025, 1.533, 5.582], [1.631, 0.923, 10.102], [8.916, 7.973, 12.267], [5.253, 4.417, 9.234], [3.613, 2.255, 5.937], [4.765, 6.874, 9.486], [7.938, 9.231, 12.044], [2.434, 9.748, 24.017], [9.44, 8.076, 25.147], [0.701, 5.64, 23.539], [9.486, 1.409, 21.245], [9.393, 2.672, 22.927], [7.666, 0.627, 20.749], [9.45, 4.65, 24.044], [9.88, 1.466, 17.929], [6.01, 8.088, 21.568], [7.691, 6.831, 25.275], [5.978, 1.788, 20.977], [4.092, 1.244, 18.598], [5.938, 1.684, 24.721], [9.638, 7.826, 16.483], [7.8, 9.174, 21.49], [2.825, 7.174, 19.738], [4.354, 9.234, 21.716], [8.384, 0.745, 18.962], [4.181, 0.349, 24.554], [7.682, 0.348, 24.566], [5.938, 8.085, 25.14], [4.741, 4.543, 16.175], [4.222, 3.744, 22.552], [0.444, 2.525, 19.444], [4.71, 7.038, 15.61], [4.193, 9.271, 25.857], [7.549, 6.474, 21.615], [9.441, 1.68, 24.737], [0.908, 0.795, 20.622], [5.458, 3.532, 14.316], [0.843, 6.521, 16.84], [4.201, 5.643, 23.537], [0.472, 6.253, 21.524], [2.44, 1.684, 24.719], [4.289, 6.565, 21.602], [2.429, 7.177, 23.34], [7.635, 5.749, 19.64], [4.2, 1.228, 22.753], [7.631, 1.25, 22.81], [9.094, 3.304, 17.527], [2.479, 2.738, 22.932], [5.951, 4.657, 24.034], [2.663, 9.933, 20.074], [0.68, 0.346, 24.564], [5.931, 7.176, 23.335], [4.19, 6.829, 25.278], [2.594, 4.69, 20.57], [0.686, 9.266, 25.866], [2.578, 1.881, 20.981], [4.234, 0.714, 20.687], [7.68, 9.269, 25.866], [1.678, 8.228, 17.334], [2.45, 4.654, 24.036], [0.691, 6.825, 25.284], [7.703, 3.731, 22.532], [7.706, 5.641, 23.537], [0.652, 3.704, 22.31], [6.953, 8.909, 17.666], [6.002, 7.592, 19.522], [5.94, 9.749, 24.005], [2.537, 9.794, 17.94], [0.604, 9.091, 21.29], [0.48, 4.474, 20.11], [9.533, 7.814, 21.327], [5.952, 2.746, 22.948], [2.437, 8.08, 25.146], [7.639, 8.897, 14.832], [0.765, 10.646, 18.599], [0.879, 1.176, 22.76], [9.444, 7.173, 23.339], [9.434, 9.744, 24.02], [2.585, 8.162, 21.369], [4.082, 5.952, 16.362], [0.225, 0.398, 12.313], [7.591, 5.653, 17.536], [8.988, 4.488, 20.162], [2.482, 0.368, 16.173], [8.931, 7.265, 19.563], [2.113, 9.214, 12.811], [8.462, 4.527, 16.45], [3.639, 3.928, 18.496], [0.676, 5.502, 18.453], [3.884, 5.537, 19.665], [5.805, 8.882, 18.665], [5.947, 9.996, 19.747], [10.168, 8.576, 13.151], [8.333, 9.005, 16.345], [8.978, 10.623, 16.49], [0.439, 1.773, 16.152], [0.777, 9.673, 13.122], [4.94, 2.114, 15.938], [1.379, 0.96, 15.307], [5.586, 5.048, 20.0], [2.537, 5.766, 16.136], [4.723, 2.719, 17.612], [7.452, 3.717, 15.287], [4.233, 6.232, 17.924], [0.607, 10.25, 14.634], [9.892, 5.311, 15.757], [4.475, 9.013, 18.0], [1.844, 1.845, 14.166], [6.282, 3.025, 18.186]]}, "run_times": ["melt and quench of 2 cells with the learned potential PET-MAD, 64 runs (174 atoms): 2,265 to 5,448 s each on 4 vCPUs (AMD EPYC, Intel Xeon).", "r²SCAN relaxation, 127 runs (174 atoms): 117 to 1,138 s each on 16 vCPUs (AMD EPYC, Intel Xeon).", "HSE06 single point, 4 runs (174 atoms): 547 to 857 s each on 16 vCPUs (AMD EPYC)."]}